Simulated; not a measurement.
{"formula": "Mg5AgAu3", "space_group": "P6_3/mcm", "property": "plasma frequency and Fermi velocity", "method": {"name": "r²SCAN", "program": "The DFT code and BoltzTraP2 26.3.1", "known_error": "In our tests on 28 metals, its plasma frequencies missed the measured ones by 13% in the median and were mostly too high, most of all in the magnets Fe and FeSn, at 1.7 and 2.6 times the measured."}, "notes": ["BoltzTraP2 interpolated the bands from 2592 irreducible k-points. The sums over the Fermi surface are at 300 K, without spin–orbit coupling. The plasma frequency is Drude's, unscreened. All electrons are taken to have one mean free path λ, which isn't calculated. Correlations that make electrons heavier are left out."], "values": {"plasma_frequency_eV": 6.16, "rms_fermi_velocity_1e5_m_per_s": 10.0, "resistivity_times_mean_free_path_1e-16_ohm_m2": 13.6, "lowest_plasma_frequency_eV": 6.0, "highest_plasma_frequency_eV": 6.47, "resistivity_times_mean_free_path_along_best_axis_1e-16_ohm_m2": 12.0, "resistivity_times_mean_free_path_along_worst_axis_1e-16_ohm_m2": 14.6}, "structure": {"cell": {"a": 8.105, "c": 5.755}, "sites": [["Mg", "4d", "1/3", "2/3", 0], ["Mg", "6g", 0.3032, 0, 0.25], ["Ag", "2b", 0, 0, 0], ["Au", "6g", 0.6358, 0, 0.25]], "relaxed_in": "r²SCAN", "starting_structure": "a calculated one from the Alexandria database"}, "ground_state": {"method": "r²SCAN", "program": "dft", "energy_above_hull_meV_per_atom": 18, "magnetic_order": "none"}, "notes_on_the_results": {"notes": ["The plasma frequency is 6.00 eV in the ab plane and 6.47 along c, with a root mean square of 6.16. On their own k-mesh, these sums have 0.26 states per eV and atom at the Fermi level.", "The resistivity times λ is 14.6 × 10⁻¹⁶ Ω m² in the ab plane and 12.0 along c, with a harmonic mean of 13.6."]}, "run_times": {"this_property": ["r²SCAN single point with band energies, 15 runs (18 atoms, 175 k-points): from 12 s (bands at 35 k-points) to 38 s (bands at 648 k-points) on 16 vCPUs (AMD EPYC), summing to 6.5 min.", "BoltzTraP2, band interpolation and Boltzmann transport, 6 runs (18 atoms, 8 bands): from 9 s (70 irreducible k-points) to 84 s (2,592 irreducible k-points) on 4 vCPUs (AMD EPYC), summing to 2.6 min.", "Together these used 1.9 vCPU-hours."]}}